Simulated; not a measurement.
{"material": "amorphous Ti₉₁Ta₉ oxide", "nominal_atomic_percent": {"O": 67.16, "Ta": 2.96, "Ti": 29.89}, "how_its_cells_were_made": "The learned potential PET-MAD-S 1.6 cooled 6 melts of about 99 atoms (starting temperature 2800 to 3200 K) at 62 to 70 K/ps, with its pressure corrected to DFT's, to 45% of their starting temperature, and then to 300 K in a few ps. VASP, in r²SCAN+rVV10 without spin, then relaxed each glass's atoms and volume at 0 K. Springs kept the hot anions from pairing. So fast a quench leaves more disorder than a real glass has, and the composition may really crystallise or unmix.", "cell": "Number 2 of 6. One cell's values scatter about the glass's.", "atoms_in_the_cell": {"O": 68, "Ta": 4, "Ti": 29}, "structure": {"method": "A learned potential's quench, last relaxed in r²SCAN+rVV10 by our DFT code.", "cubic_cell_side_angstrom": 10.488, "positions_angstrom": {"O": [[2.0, 0.26, 5.8], [2.87, 4.43, 8.39], [5.27, 6.5, 1.72], [4.41, 4.39, 3.19], [2.5, 1.89, 2.94], [3.94, 3.73, 6.07], [6.21, 1.39, 10.02], [0.8, 9.1, 3.97], [0.53, 3.38, 9.64], [6.91, 3.57, 6.31], [5.57, 9.08, 9.17], [7.37, 4.82, 0.7], [6.22, 5.79, 4.32], [1.97, 9.86, 2.11], [2.88, 5.68, 0.38], [0.86, 0.99, 0.46], [9.95, 4.99, 1.0], [1.32, 6.95, 2.07], [5.22, 3.86, 0.82], [5.72, 9.3, 1.45], [6.88, 0.87, 7.33], [8.5, 6.39, 9.11], [3.79, 0.71, 0.54], [4.1, 6.25, 6.55], [5.41, 3.57, 8.67], [7.47, 8.15, 3.3], [9.34, 7.72, 1.44], [9.53, 2.56, 6.52], [2.32, 5.53, 4.49], [6.32, 9.51, 5.25], [5.46, 1.75, 5.05], [7.18, 7.61, 0.48], [4.23, 1.28, 7.6], [8.03, 1.06, 4.75], [1.54, 2.09, 7.45], [7.22, 0.55, 2.27], [7.23, 3.37, 3.05], [0.77, 6.12, 9.59], [8.43, 5.75, 6.28], [1.6, 7.66, 6.08], [8.21, 2.53, 0.63], [5.07, 1.84, 2.45], [9.95, 2.32, 2.13], [8.07, 5.73, 2.67], [2.63, 7.51, 8.55], [3.49, 8.51, 0.31], [0.93, 8.73, 0.23], [4.91, 6.39, 9.45], [2.89, 3.27, 0.24], [9.9, 10.22, 6.15], [6.32, 7.3, 7.25], [3.84, 10.17, 4.04], [8.01, 9.23, 7.9], [4.0, 9.06, 6.81], [9.59, 1.12, 9.21], [8.46, 8.22, 5.63], [8.03, 3.7, 8.73], [1.35, 3.02, 5.18], [0.81, 5.04, 6.9], [10.1, 4.29, 3.57], [10.06, 6.85, 4.28], [1.72, 4.19, 2.23], [0.36, 1.1, 4.07], [4.21, 7.42, 4.15], [2.03, 0.01, 8.9], [10.14, 7.69, 7.48], [8.02, 10.11, 0.01], [9.54, 10.03, 2.02]], "Ta": [[8.18, 7.27, 7.5], [7.87, 10.23, 6.07], [5.31, 2.6, 6.69], [9.35, 0.96, 0.7]], "Ti": [[0.79, 1.67, 9.18], [6.79, 3.31, 10.01], [4.06, 4.53, 9.72], [8.59, 6.33, 0.46], [0.91, 5.74, 3.42], [0.03, 8.32, 5.49], [5.54, 0.64, 1.13], [8.49, 3.96, 7.01], [6.85, 10.29, 8.98], [7.77, 9.02, 1.74], [4.58, 7.37, 7.86], [2.06, 7.28, 10.35], [3.64, 3.14, 1.99], [2.4, 10.12, 0.31], [2.08, 0.15, 3.77], [1.26, 4.58, 0.28], [1.17, 6.69, 7.63], [0.34, 1.42, 5.91], [0.83, 2.82, 3.37], [0.43, 8.6, 2.11], [8.82, 3.87, 2.04], [2.11, 3.78, 6.76], [7.91, 6.68, 4.27], [6.1, 5.05, 2.37], [6.69, 1.73, 3.63], [4.19, 5.73, 4.74], [4.62, 8.95, 5.02], [5.28, 7.75, 0.41], [2.98, 0.06, 7.33]]}}, "density": {"method": "The volume that VASP's r²SCAN+rVV10 gave after the learned potential's quench.", "known_error": "It was 4% from the measured density (root mean square) in 45 oxide glasses and dense films.", "g_per_cm3": 4.61}, "thermal_conductivity": {"method": "Calculated by the harmonic theory of Allen and Feldman, in r²SCAN+rVV10 without spin, by our plane-wave PAW DFT code. That relaxed the cell's atoms again at its volume, to 0.003 eV/Å, and found its force constants by perturbation theory, at 500 eV and Γ. They were interpolated to 4×4×4 wavevectors, with the long-ranged forces of the Born charges. A mode's diffusivity sums its couplings to the others by the heat flux, and we gave that sum's delta function a Gaussian's standard deviation of 1.2 meV, which is four spacings of the lower half of the modes. The modes have Bose–Einstein statistics, and the structure is frozen at every temperature. Anharmonicity, the long free paths of sound waves, any electrons' heat and a film's interfaces are left out.", "known_error": "It usually reads low, and it failed its check on films. For about 55 bulk oxide glasses at room temperature, it gave a median 0.8 of the measured value, and 0.65 to 1.1 for eight in ten. About a quarter of those were measured as diffusivities, which we multiplied by our own heat capacities. For 19 oxide and nitride films the median was 0.8 too, but that range was 0.5 to 1.6, and it predicted the changes between one laboratory's films no better than assuming none. In–Zn and In–Ga–Zn oxides read 0.45 to 0.75, and no oxide of Hf or Zr could be checked. Other temperatures are nearly unchecked, and the cold values can be much lower still, as Si₃N₄'s was at 100 K.", "at_300_k_w_per_m_k": 1.1, "along_x_y_and_z_at_300_k_w_per_m_k": [1.07, 1.13, 1.09], "by_temperature_w_per_m_k": {"100 K": 0.466, "150 K": 0.7, "200 K": 0.876, "250 K": 1.0, "300 K": 1.1, "400 K": 1.21, "500 K": 1.28, "600 K": 1.32}}, "dielectric_response": {"method": "Perturbation theory in r²SCAN+rVV10 by our DFT code, on a shifted 2×2×2 mesh, with the ions' part from the harmonic modes at Γ. One soft mode can dominate that part in a cell.", "known_error": "These weren't themselves checked against measurements. In 356 oxide cells both constants were a median 2% above those of a method in VASP, whose static constant erred by about 25% against measured oxides. That one was 1.6 to 1.8 times too high for five of nine films with much La or Zr, and only 0.4 to 0.6 of the four highest measured constants, those of Nb₂O₅, SrTa₂O₆, LaLuO₃ and a bismuth borate.", "electronic_dielectric_constant": 5.57, "static_dielectric_constant": 28.5, "mean_born_charges_e": {"O": -2.69, "Ta": 6.71, "Ti": 5.37}}, "run_times": ["r²SCAN+rVV10 relaxation, perturbation theory with a field and Allen–Feldman sums in our DFT code (101 atoms): 506 s on 16 vCPUs (AMD EPYC)."]}